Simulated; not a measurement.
{"formula": "K2Sb4S7", "space_group": "C2/c", "property": "Bader charges", "method": {"name": "r²SCAN+rVV10, with Bader's analysis of the density", "program": "our DFT code", "known_error": "In our tests on over 100 crystals, our DFT code's and VASP's mean charges of an element differed by 0.01 e in the median, and by about 0.3 e at most, in perchlorates, where our DFT code's match a calculation with all the electrons."}, "notes": ["A Bader charge is not an oxidation state: in a salt it's usually smaller, and in an alloy it also counts how the atoms share the space.", "Our own script averages the atoms' charges, and gives any maximum of the density on a bond between two like atoms of a non-metal or metalloid to those atoms.", "The values leave out spin–orbit coupling.", "The remaining notes are on the crystal's structure and ground state.", "The gap in r²SCAN+rVV10 is typically 20 to 30% too narrow, by our tests."], "structure": {"cell": {"a": 10.017, "b": 7.963, "c": 17.625, "beta": 95.48}, "sites": [["K", "8f", 0.1642, 0.1144, 0.205], ["Sb", "8f", 0.0059, 0.3745, 0.6191], ["Sb", "8f", 0.1725, 0.0272, 0.4678], ["S", "4e", 0, 0.4918, 0.25], ["S", "8f", 0.0265, 0.2033, 0.0391], ["S", "8f", 0.1163, 0.1246, 0.8438], ["S", "8f", 0.2275, 0.247, 0.6293]], "relaxed_in": "r²SCAN+rVV10", "starting_structure": "a measured one from the Crystallography Open Database"}, "values": {"mean_charges_e": {"K": 0.83, "Sb": 1.22, "S": -0.93}, "mean_basin_volumes_Å3": {"K": 20.7, "Sb": 24.6, "S": 30.0}}, "ground_state": {"method": "r²SCAN+rVV10", "program": "our DFT code", "energy_above_hull_meV_per_atom": 0, "magnetic_order": "none"}, "notes_on_the_results": {"notes": ["The remaining notes are on the crystal's structure and ground state.", "An estimate puts this formula's other structure higher. It rests on a stored DFT result in our DFT code's r²SCAN, shifted by a fit to the scale of our DFT code's r²SCAN+rVV10. Only the shift depends on a structure that a learned potential relaxed."]}, "run_times": {"this_property": ["Our DFT code, r²SCAN+rVV10 single point with Bader charges (26 atoms, 64 k-points): 22 s on 16 vCPUs (AMD EPYC)."]}}